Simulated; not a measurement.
{"formula": "Ga0.938Mo0.062N", "space_group": "P6_3mc", "property": "random alloy", "of": {"alloy": "Ga1-xMoxN", "x": 0.062}, "method": {"name": "r²SCAN on a special quasirandom cell of 64 atoms, at 0 K and without the entropy of mixing; the gap is HSE06's without spin–orbit coupling, from that cell's highest filled level to its lowest empty one", "program": "The DFT code, and icet 4.0 for the arrangement", "known_error": "In our tests on 150 semiconductors to which it gave 1 to 4 eV, HSE06 missed the measured gap by 0.3 eV on average, and was up to about 1 eV too narrow in ionic ones."}, "notes": ["The gap is that of one small arrangement, whose outermost levels may lie on a few atoms, so it can differ in a larger cell.", "Ga and Mo differ by an odd number of valence electrons. The cell has no spin and no defect to compensate that, where a real alloy may trap or compensate its carriers.", "In our tests two codes' mixing energies differed by up to 1.3 meV per atom, which here would be 0.04 eV in the interaction parameter.", "The cell holds only 2 Mo atoms, so it is a rough stand-in for a random alloy.", "The distances are means over each shared site's 4 nearest atoms.", "The formation energy is relative to α-Ga, bcc Mo and N₂ molecules.", "Our list of phases has no other structure of this formula, so none was compared."], "caution": "Some of these results are doubtful; see the notes after them.", "values": {"band_gap_eV": 1.24, "mixing_energy_meV_per_atom": 50.9, "interaction_parameter_eV_per_shared_site": 1.737, "formation_energy_eV_per_atom": -0.575, "density_g_per_cm3": 6.16, "volume_Å3_per_atom": 11.51, "volume_above_vegards_law_percent": 0.9, "mean_nearest_neighbour_distances_Å": {"Ga–N": 1.95, "Mo–N": 2.1}}, "structure": {"cell": {"a": 3.193, "c": 5.216}, "sites": [[{"Ga": 0.938, "Mo": 0.062}, "2b", "1/3", "2/3", 0], ["N", "2b", "1/3", "2/3", 0.3746]], "relaxed_in": "r²SCAN", "starting_structure": "one between the relaxed GaN and MoN, both begun in the structure of GaN, which is a calculated one from the Materials Project"}, "ground_state": {"method": "r²SCAN", "program": "dft", "energy_above_hull_meV_per_atom": 72}, "notes_on_the_results": {"notes": ["MoN keeps this space group, but differs much from GaN in its atoms' places or its cell's shape, and the mixing energy and Vegard's law are taken from that form.", "Among measured and predicted phases the hull is of GaN (P6_3mc), Mo5N6 (P6_3/mcm) and Mo3Ga (Pm-3n), and lies 21 meV per atom below those end members.", "Neither end member was found to have moments, and the cell was calculated without spin. Another cell, which was started with parallel spins on Mo, gave a mixing energy of 50.9 meV per atom, at x = 0.0625.", "Two Mo atoms in the cell lie only 2.31 Å apart, against 3.10 for the nearest two of Ga, so its values may be those of bonded pairs.", "The structure is the supercell's average, in GaN's symmetry, and the atoms lie up to 0.47 Å from its sites. A learned potential took the relaxation's first steps, and DFT finished it."]}, "run_times": {"this_property": ["r²SCAN single point, 12 runs: from 4 s (4 atoms, 245 k-points, spin-polarised) to 17 s (8 atoms, 432 k-points, spin-polarised, light settings) on 4 vCPUs, summing to 1.7 min.", "r²SCAN single point, 2 runs (64 atoms, 6×6×6 k-mesh): 5.5 to 6.0 min each on 16 vCPUs (AMD EPYC).", "r²SCAN relaxation, 6 runs (4 atoms): from 4 s (245 k-points, 4 steps) to 23 s (864 k-points, spin-polarised, 9 steps) on 4 vCPUs, summing to 82 s.", "r²SCAN relaxation, 4 runs: from 10 s (4 atoms, 5,324 k-points, 6 steps) to 6.0 min (64 atoms, 4×4×4 k-mesh, spin-polarised, 4 steps) on 16 vCPUs (AMD EPYC), summing to 14 min.", "r²SCAN single point with band energies, 3 runs (4 atoms): from 5 s (245 k-points, bands at 3 k-points) to 10 s (1,183 k-points, bands at 330 k-points) on 4 vCPUs, summing to 22 s.", "r²SCAN single point with band energies, 2 runs (64 atoms, 48 k-points): 2.0 min (bands at 36 k-points) and 3.5 min (bands at 124 k-points) on 16 vCPUs (AMD EPYC).", "The learned potential PET-MAD, first guess at the structure, which DFT may not use (4 atoms): 14 s on 4 vCPUs (AMD EPYC).", "The learned potential PET-OMat, relaxations of the shaken end members, with the choice of their supercell (64 atoms): 38 s on 4 vCPUs (AMD EPYC).", "icet and the learned potential PET-OMat, search for a special quasirandom structure, and its relaxation to start DFT from (64 atoms): 32 s on 4 vCPUs (AMD EPYC).", "r²SCAN relaxation, unconverged, 2 runs (64 atoms, 4×4×4 k-mesh, 6 steps): 4.6 min and 9.0 min (spin-polarised) on 16 vCPUs (AMD EPYC).", "HSE06 single point with band energies (64 atoms, 12 k-points, bands at 4 k-points): 7.3 min on 32 vCPUs (AMD EPYC).", "Together these used 16 vCPU-hours.", "Its runs, timed or not, include those on its pure end members."]}}